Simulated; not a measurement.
{"formula": "TiFeC", "space_group": "P-62m", "property": "plasma frequency and Fermi velocity", "method": {"name": "r²SCAN", "program": "The DFT code and BoltzTraP2 26.3.1", "known_error": "In our tests on 28 metals, its plasma frequencies missed the measured ones by 13% in the median and were mostly too high, most of all in the magnets Fe and FeSn, at 1.7 and 2.6 times the measured."}, "notes": ["BoltzTraP2 interpolated the bands from 1440 irreducible k-points. The sums over the Fermi surface are at 300 K, without spin–orbit coupling. The plasma frequency is Drude's, unscreened. All electrons are taken to have one mean free path λ, which isn't calculated. Correlations that make electrons heavier are left out.", "These are the figures of the magnetic order that is given, and can change much with that order.", "The remaining notes are on the crystal's structure and ground state.", "r²SCAN puts the magnetic metals Cr, Fe and Co too low in energy beside many of their compounds, so one that has been made can seem unstable, most of all where that element is among its competing phases.", "A non-collinear magnetic order, of which none was calculated, may be lower.", "r²SCAN can give a metal moments that are too large, or that the real one lacks, and can choose the wrong order."], "structure": {"cell": {"a": 5.729, "c": 3.033}, "sites": [["Ti", "3f", 0.4109, 0, 0], ["Fe", "3g", 0.7554, 0, 0.5], ["C", "1a", 0, 0, 0], ["C", "2d", "1/3", "2/3", 0.5]], "relaxed_in": "r²SCAN", "starting_structure": "a calculated one from the Open Quantum Materials Database"}, "values": {"plasma_frequency_eV": 2.72, "rms_fermi_velocity_1e5_m_per_s": 2.41, "resistivity_times_mean_free_path_1e-16_ohm_m2": 18.1, "lowest_plasma_frequency_eV": 1.35, "highest_plasma_frequency_eV": 4.3, "resistivity_times_mean_free_path_along_best_axis_1e-16_ohm_m2": 7.76, "resistivity_times_mean_free_path_along_worst_axis_1e-16_ohm_m2": 54.4}, "ground_state": {"method": "r²SCAN", "program": "dft", "energy_above_hull_meV_per_atom": 260, "magnetic_order": "antiferromagnetic"}, "notes_on_the_results": {"notes": ["The plasma frequency is 1.35 eV in the ab plane and 4.30 along c, with a root mean square of 2.72. On their own k-mesh, these sums have 0.46 states per eV and atom at the Fermi level.", "The resistivity times λ is 54.4 × 10⁻¹⁶ Ω m² in the ab plane and 7.76 along c, with a harmonic mean of 18.1."]}, "run_times": {"this_property": ["r²SCAN single point with band energies, 10 runs (18 atoms, 800 k-points, spin-polarised): from 48 s (bands at 264 k-points) to 2.5 min (bands at 480 k-points) on 16 vCPUs, summing to 14 min.", "BoltzTraP2, band interpolation and Boltzmann transport, 4 runs (18 atoms, 16 bands): from 6 s (91 irreducible k-points) to 18 s (1,440 irreducible k-points) on 4 vCPUs (AMD EPYC), summing to 37 s.", "Together these used 3.7 vCPU-hours."]}}